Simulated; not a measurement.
{"film": "amorphous InGaZnO₄ (cooled at 3 K/ps)", "defect": "one H in an oxygen vacancy", "series": "Single H atoms in oxygen vacancies in amorphous InGaZnO₄ (cooled at 3 K/ps), from site to site", "method": "Plane-wave PAW DFT in our DFT code, at the one k-point (¼, ¼, ¼) and at the film's own fixed lattice. r²SCAN found the structures, with the middle of a smooth cutoff at 330 eV in the searches and then at 540 eV. HSE06, DD-PBE0 and HISS are single points at those structures, at 510 eV. DD-PBE0 has 1/ε∞ = 0.275 of exact exchange, by the film's calculated ε∞, and HISS is a double range-separated hybrid. An even number of electrons was relaxed without spin, and then tested for a lower magnetic state in r²SCAN, but in the hybrids only at saddles with a narrow gap. \"HSE06, relaxed\" is no single point, but has each structure converged again in HSE06. At each charge DFT relaxed starting structures about the site, and for a full shell that stayed there a learned potential proposed more. The lowest form at the site was taken, which needn't be the lowest in the cell. Where hops were searched, it then settled, step by step, into any lower minimum that it reaches with its electrons kept, either over less than 0.2 eV or, if that minimum is no hop away, by a way no higher than its lowest hop. Values are for the settled form unless they say otherwise. Only forms with the H on metal were searched, and a hydroxyl beside trapped electrons may lie lower. Further electrons count as the defect's if a metal within 4.2 Å of the H has a good share of them, so their trap may be a new bond beside it. Some starts at −1 moved metals or an O by 1 to 3 Å to make room for one, and how fast such a form arises is unknown. The learned potential followed up only the first round of those starts, and only where that gave a new or lower form. A formation energy has the Fermi level at the conduction edge, counts O from ½O₂ and H from ½H₂ at rest, and has Kumagai and Oba's correction for a charge's images. A level (q/q′) is the Fermi level at which those charges tie. Levels are counted from the same method's conduction edge in the perfect cell, with its atoms at rest, so a negative one is in the gap and a positive one in the band. That edge is at Γ, from a 2×2×2 mesh. Electrons that spread over more than a quarter of the atoms are the band's, and give no value. Atoms' shares and charges, lengths and harmonic wavenumbers are r²SCAN's. A free energy adds the ideal gas and three modes for each atom that comes or goes, and no other change in the film's vibrations or edges. To see whether the glass itself had relaxed, each full shell's form was undone, with any missing O put back in the best of up to 25 holes. A form one hop away wasn't, and may include such a gain. It's the end of one of the lowest few hops, and others may end lower. In, Ga and Zn count as bonded to O within 2.65, 2.35 and 2.5 Å, and to H within 2.45, 2.2 and 2.25. A bond to O is broken or made if it passes that by 0.15 Å on both sides. Coordinates are in Å from the O, the vacant site, the H or the middle of two H.", "film's_making": "The film is modelled by 8 cubic, periodic and stoichiometric cells of 168 atoms, with no surface and no hydrogen of their own. A learned potential cooled each from a melt, at 3 K/ps from 1,900 to 700 K, at no pressure. r²SCAN relaxed the cells to zero pressure, though a cube keeps a shear stress of about 1 GPa, and aged them: it put a vacancy (neutral, and +2) or a proton at each O, or a hydride beside each metal atom, relaxed, undid that and relaxed again, and kept any form that was over 0.04 eV lower with no O–O or metal–metal bond. A wider search can still find lower ones. A sputtered or ALD film isn't made so, and its structure may differ.", "known_errors": "At 34 sites r²SCAN's search was repeated with twice the effort and another seed. Of their 60 forms, 49 kept their energy within 0.05 eV. Seven came out lower, by up to 0.4 eV (about 30% of r²SCAN's gap), and four higher, by up to 0.75. Forms in five compositions were relaxed again in cells eight times as large, in r²SCAN at the lower cutoff and with no new search. Some bare vacancies then gave their electrons to the band, and fell by 0.4 to 1.5 eV (30% of r²SCAN's gap or more), so the small cell can hold forms that a film wouldn't. They were all three neutral ones whose filled level lay within 0.3 eV of the conduction edge, three of 13 from there to 0.7, and seven of nine at +1 within 0.6, but none of 13 deeper forms. With electrons kept at the defect, 39 levels moved by 0.05 eV (root mean square; 4% of that gap), and 81 formation energies by 0.06, but 20 others, in which more than five atoms move over 0.5 Å, by 0.18 (15%). At the same structures, 16 r²SCAN levels differed in VASP by 0.04 eV, and 40 formation energies by 0.07 (root mean squares; 3 and 5% of the gap). From each method's conduction edge, 29 levels lay on average 0.57 eV higher in r²SCAN than in the RPA with G₀W₀'s edge, and 0.40 higher in HSE06 (19 and 14% of G₀W₀'s gap). DD-PBE0's and HISS's differed from the RPA's by 2 and 5% of it (root mean squares), though their gaps are 17% wider. Those tests were made before starts that rearrange the film were added at −1. With about twice the starts, that form's energy then stayed within 0.05 eV at 11 of 16 sites, fell at two, by up to 0.7 eV (about half of r²SCAN's gap), and rose at three, by up to 0.5. In cells eight times as large, 20 forms with two electrons trapped beside one H were relaxed again too. Five of the nine whose filled level lay over r²SCAN's conduction edge or within 0.3 eV of it gave them to the band, but none of 11 deeper ones. With their electrons kept, their levels moved by 0.05 eV (root mean square; 3% of r²SCAN's gap). ", "lab_check": "We found no measured thermodynamic level or formation energy of this defect in an amorphous film, so those and their trends with composition are unchecked. In crystalline ZnO, r²SCAN makes H on an O site a shallow donor, as is observed. Five of hydrogen's harmonic wavenumbers in crystalline ZnO and In₂O₃ were 5.3% from measured ones in r²SCAN (root mean square, with the stretches' anharmonicity taken out), which just misses our bar of 5%. This defect's two were 8% low and 5% high. HSE06's gap of amorphous InGaZnO₄ is 21% under measured ones, and DD-PBE0's and HISS's are 8 to 9% over.", "cell": {"atoms": "In24 Ga24 Zn24 O96", "side_Å": 12.9, "film's_density_g/cm³": 5.88}, "site": "cell 6, site 148 (InGaZn), an O that was chosen at random, apart from its cell's others", "that_O_in_the_perfect_film": {"its_metals_(and_how_many_O_each_has)": "Ga at 1.82 Å (4 O), Zn at 1.91 Å (4 O), In at 2.07 Å (6 O)", "Bader_charge_e": -1.29, "electron's_potential_energy_over_the_mean_at_O_eV": -0.14, "atoms_within_3.5_Å_xyz": "O 0.00 0.00 0.00; Ga -0.86 -0.06 -1.60; Zn -0.69 1.09 1.41; In 1.24 -1.57 0.55; O -0.58 -2.80 0.55; O -1.08 1.63 -2.25; O -0.54 2.91 0.60; O 0.26 -0.75 -2.92; O -2.50 -0.94 -1.67; O 2.00 -2.20 -1.40; O 3.09 -0.35 1.15; O 0.51 -1.81 2.77; O 2.29 2.45 -0.28; O 0.01 1.07 3.21; O -2.52 0.90 2.15; Ga -0.79 3.11 -1.26"}, "cell's_gap_eV": {"r²SCAN": 1.44, "HSE06": 2.57, "DD-PBE0": 3.51, "HISS": 3.5, "HSE06, relaxed": 2.64}, "calculated_static_permittivity_in_the_correction": 12.8, "charges": [{"charge": "+1", "starting_structures": "25", "hydrogen_is": "H on metal", "hydrogen": [{"nearest_O_Å": 2.761, "its_metals": "Ga at 1.70 Å (3 O), Zn at 1.79 Å (3 O), In at 2.41 Å (5 O)", "Bader_charge_e": -0.47}], "from_the_chosen_site_Å": 0.3, "film's_change": {"furthest_move": "O by 0.82 Å", "move_over_0.5_Å": "1 O", "bonds_broken": "2 Ga–O and 1 Zn–O", "bonds_made": "1 Zn–O"}, "atoms_within_3.5_Å_xyz": "H 0.00 0.00 0.00; Ga -0.63 -0.08 -1.58; Zn -0.48 1.04 1.37; In 1.54 -1.73 0.66; O -0.39 -2.68 0.56; O -0.82 1.61 -2.19; O -0.26 2.82 0.61; O -2.23 -0.99 -1.60; O 0.55 -0.75 -2.80; O -2.25 0.81 2.14; O 3.01 -0.32 1.24; O 0.27 0.97 3.12; Ga -0.51 3.11 -1.24; O 2.23 -2.27 -1.26; O 0.78 -1.92 2.79; O 2.53 2.39 -0.22", "H's_wavenumbers_cm⁻¹": [1415, 906, 647], "formation_energy_eV": {"r²SCAN": 3.73, "HSE06": 3.84, "DD-PBE0": 4.27, "HISS": 4.45, "HSE06, relaxed": 3.86}, "of_which_the_images'_correction_in_r²SCAN_eV": 0.11, "a_lower_form_one_hop_away": {"hop": "from H on metal to a hydroxyl", "barrier_in_r²SCAN_eV": 1.22, "formation_energy_eV": {"r²SCAN": 3.15, "HSE06": 3.27, "DD-PBE0": 3.73, "HISS": 4.13, "HSE06, relaxed": 3.28}}, "to_add_for_a_free_energy_eV": {"for its O, against 0.2 bar of O₂": {"100 °C": -0.39}, "for its H, against 0.05 bar of H₂": {"100 °C": 0.3}, "note": "Those two gases can't be in equilibrium together. In H₂, water sets a far lower potential for O, which wasn't calculated."}}, {"charge": "0", "starting_structures": "11, of which 8 gave electrons to the conduction band and 1 trapped their charge elsewhere in the film", "hydrogen_is": "H on metal", "hydrogen": [{"nearest_O_Å": 2.634, "its_metals": "In at 1.81 Å (5 O), Zn at 1.81 Å (4 O)", "Bader_charge_e": -0.41}], "trapped_electrons": {"of_the_highest_filled_level": "In with 4 O has 19% (and gains 0.36 e), Ga with 3 O has 18% (and gains 0.36 e)", "closest_of_those_metals": "In–Ga at 2.95 Å, against 3.38 in the perfect film"}, "from_the_chosen_site_Å": 0.45, "film's_change": {"furthest_move": "O by 1.47 Å", "move_over_0.5_Å": "1 O, 1 Ga and 1 Zn", "bonds_broken": "1 In–O", "bonds_made": "1 Zn–O"}, "trapped_electrons'_Kohn–Sham_level_eV": {"r²SCAN": -0.47, "HSE06": -1.12, "DD-PBE0": -1.98, "HISS": -1.75, "HSE06, relaxed": -1.07}, "formation_energy_eV": {"r²SCAN": 5.12, "HSE06": 5.05, "DD-PBE0": 5.1, "HISS": 5.48, "HSE06, relaxed": 5.04}}, {"charge": "−1", "starting_structures": "60, of which 21 gave electrons to the conduction band, 4 trapped their charge elsewhere in the film and 1 went to another place or bonding", "hydrogen_is": "H on metal", "hydrogen": [{"nearest_O_Å": 2.665, "its_metals": "In at 1.78 Å (5 O), Zn at 1.86 Å (4 O)", "Bader_charge_e": -0.39}], "trapped_electrons": {"of_the_highest_filled_level": "In with 4 O has 18% (and gains 0.63 e), Ga with 3 O has 16% (and gains 0.55 e)", "closest_of_those_metals": "In–Ga at 2.64 Å, against 3.38 in the perfect film"}, "from_the_chosen_site_Å": 0.5, "film's_change": {"furthest_move": "O by 1.54 Å", "move_over_0.5_Å": "1 O, 1 Ga and 1 Zn", "bonds_broken": "1 In–O", "bonds_made": "2 Zn–O"}, "atoms_within_3.5_Å_xyz": "H 0.00 0.00 0.00; In 0.83 -1.56 0.20; Zn -1.50 0.75 0.80; O -2.55 -0.08 -0.76; O -0.61 0.91 2.60; O -1.01 2.67 0.20; O 2.80 -0.36 0.88; O -0.98 -2.80 0.24; O 1.81 2.34 -0.62; Ga -1.79 -0.20 -2.46; O 0.11 -1.89 2.49; O -0.07 -0.76 -3.07; O 1.62 -2.28 -1.71; Ga 3.09 1.04 -0.40", "H's_wavenumbers_cm⁻¹": [1612, 736, 625], "trapped_electrons'_Kohn–Sham_level_eV": {"r²SCAN": -0.46, "HSE06": -1.14, "DD-PBE0": -2.0, "HISS": -1.73, "HSE06, relaxed": -1.21}, "formation_energy_eV": {"r²SCAN": 4.97, "HSE06": 4.61, "DD-PBE0": 4.26, "HISS": 4.69, "HSE06, relaxed": 4.57}, "of_which_the_images'_correction_in_r²SCAN_eV": 0.09, "to_add_for_a_free_energy_eV": {"for its O, against 0.2 bar of O₂": {"100 °C": -0.39}, "for its H, against 0.05 bar of H₂": {"100 °C": 0.3}, "note": "Those two gases can't be in equilibrium together. In H₂, water sets a far lower potential for O, which wasn't calculated."}}], "level_(+1/−1)_from_the_conduction_edge_eV": {"r²SCAN": 0.62, "HSE06": 0.38, "DD-PBE0": 0.0, "HISS": 0.12, "HSE06, relaxed": 0.35}, "that_level_with_the_lower_forms_one_hop_away_eV": {"r²SCAN": 0.91, "HSE06": 0.67, "DD-PBE0": 0.27, "HISS": 0.28, "HSE06, relaxed": 0.64}, "stable_charge_at_the_conduction_edge,_before_any_hop": {"r²SCAN": "+1", "HSE06": "+1", "DD-PBE0": "−1", "HISS": "+1", "HSE06, relaxed": "+1"}, "those_methods_agree_on_it": false, "formation_energy_of_this_site's_vacancy_with_no_H,_before_any_settling_elsewhere,_by_charge_eV": {"+2": {"r²SCAN": 5.02, "HSE06": 5.4, "DD-PBE0": 6.25, "HISS": 6.54, "HSE06, relaxed": 5.45}, "0": {"r²SCAN": 3.88, "HSE06": 3.75, "DD-PBE0": 3.81, "HISS": 4.2, "HSE06, relaxed": 3.74}}, "energy_of_filling_it_from_H₂,_for_each_H,_with_electrons_at_the_conduction_edge_eV": {"from charge 0 to +1": {"r²SCAN": -0.15, "HSE06": 0.09, "DD-PBE0": 0.46, "HISS": 0.25, "HSE06, relaxed": 0.12}, "from charge +2 to +1": {"r²SCAN": -1.3, "HSE06": -1.56, "DD-PBE0": -1.98, "HISS": -2.1, "HSE06, relaxed": -1.58}}, "repeats": [{"method": "Exact exchange with RPA correlation in our DFT code, on r²SCAN's orbitals, with a screening cutoff of 200 eV and at the same k-point and structures. The program warns of so coarse a mesh, but in one InGaZnO₄ cell a 2×2×2 one moved a level and two barriers by under 0.01 eV (about 1% of a barrier). The gap and the edge are G₀W₀'s, on r²SCAN, with a 2×2×2 mesh and a screening cutoff of 100 eV, and the images' correction is r²SCAN's.", "cell's_gap_eV": 3.06, "level_(+1/−1)_from_the_conduction_edge_eV": 0.01}], "notes": ["At charge 0, in r²SCAN, the highest filled level lies over the conduction edge or within 0.6 eV of it, so in a larger cell the band may take its electrons.", "In DD-PBE0, the other charge is the stable one after that hop."], "note_on_the_runs": "A run of rough relaxations has up to four, with the time of all and the steps of the longest.", "run_times": ["rough r²SCAN relaxations of a search, in our DFT code, 13 runs (168 atoms): 52 to 369 s each on 8 vCPUs (AMD EPYC).", "relaxations with a learned potential, and not DFT, 2 runs (168 atoms): 4 to 7 s each on one shared H100.", "rough r²SCAN relaxations of a search, in our DFT code, 26 runs (168 atoms): 246 to 2,813 s each on 4 vCPUs (AMD EPYC, Intel Xeon).", "r²SCAN relaxation and single point, in our DFT code, 5 runs (168 atoms): 199 to 818 s each on 8 vCPUs (AMD EPYC, Intel Xeon).", "single points in HSE06, DD-PBE0, HISS, with the search for lower states, in our DFT code, 2 runs (168 atoms): 43 to 53 s each on one H200.", "HSE06 relaxation and single point, in our DFT code, 2 runs (168 atoms): 22 to 27 s each on one H200.", "r²SCAN force constants by finite differences, in our DFT code, 3 runs (168 atoms): 191 to 242 s each on 8 vCPUs (AMD EPYC, Intel Xeon).", "single points in HSE06, DD-PBE0, HISS, with the search for lower states, in our DFT code, 2 runs (168 atoms): 45 to 250 s each on one H100.", "HSE06 relaxation and single point, in our DFT code, 2 runs (168 atoms): 24 to 81 s each on one H100.", "the molecule O₂ in each method, in our DFT code (2 atoms): 256 s on 8 vCPUs (AMD EPYC).", "the molecule H₂ in each method, in our DFT code (2 atoms): 149 s on 8 vCPUs (AMD EPYC).", "single point with r²SCAN, then GW, in our DFT code (168 atoms): 36 s on one H200.", "single point with r²SCAN, then the RPA, in our DFT code (168 atoms): 93 s on one H200.", "single point with r²SCAN, then the RPA, in our DFT code (168 atoms): 94 s on one H100.", "single points in r²SCAN, HSE06, DD-PBE0, HISS, with the search for lower states, in our DFT code (168 atoms): 142 s on one H200.", "single points in HSE06, with the search for lower states, in our DFT code (168 atoms): 34 s on one H200."]}